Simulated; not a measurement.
{"formula": "Mg2Sn", "space_group": "Fm-3m", "property": "point defect", "of": {"defect": "In on Sn's site"}, "method": {"name": "r²SCAN supercell at one k-point, searched from several starting structures in PBEsol, corrected for its size, and set against HSE06's band edges", "program": "VASP 6.6.1, with our DFT code for the band edges and the permittivity, and pydefect 0.10.1 for the correction", "known_error": "Twenty-four acceptors' levels were 0.26 eV from measured ones on average, and mostly too deep; formation energies were 0.5 eV off for Schottky and Frenkel pairs, nearly all in halides, and a like calculation of neutral oxygen vacancies was 0.8 eV off."}, "notes": ["Aligned by the mean electrostatic potential, HSE06's valence-band top lies 0.12 eV below r²SCAN's, and its conduction-band bottom 0.10 eV below r²SCAN's, whose gap is 0.17 eV with the supercell's settings. Unless it is said below, a deep level stays put while those edges move, so its depth changes by that edge's shift.", "Only the nearest neighbours are listed, so longer bonds may be left out.", "The values leave out spin–orbit coupling.", "The remaining notes are on the crystal's structure and ground state.", "With spin–orbit coupling a gap in r²SCAN is usually too narrow, so it needn't be nearer the real one than the gap without."], "caution": "Some of these results are doubtful; see the notes after them.", "structure": {"cell": {"a": 6.76}, "sites": [["Mg", "8c", 0.25, 0.25, 0.25], ["Sn", "4a", 0, 0, 0]], "relaxed_in": "r²SCAN", "starting_structure": "a measured one from the Crystallography Open Database"}, "values": {"host_band_gap_eV": 0.2, "stable_charges": [0, -1], "further_charges_may_be_stable": true, "transition_levels": [{"charges": "0/-1", "above_valence_band_eV": null, "below_conduction_band_eV": null}], "formation_energy_with_fermi_level_at_valence_band_top_eV": {"0": null, "-1": 0.37}, "formation_energy_with_fermi_level_in_mid_gap_eV": 0.27, "growth_for_these_energies": {"favours_the_defect": "most", "chemical_potentials_from_elements_at_0_K_eV": {"In": -0.15, "Sn": -0.55}, "in_equilibrium_with": ["solid Mg₂In from the Materials Project"]}}, "ground_state": {"method": "r²SCAN", "program": "our DFT code", "energy_above_hull_meV_per_atom": 0, "magnetic_order": "none"}, "notes_on_the_results": {"notes": ["Charges from +3 to −1 were calculated, in a supercell of 48 atoms whose images lie 11.7 Å apart. There, at one mean-value k-point, away from Γ, VASP relaxed 15 defect structures with PBEsol, and then, with r²SCAN, the best at each charge that the defect held. A relaxation stops, often at its first step in the second functional, once it is predicted to gain under 4 meV more in the first or 8 meV in the second, and that gain is counted. One that runs out of steps may have up to 50 meV left. The size correction (after Kumagai and Oba) uses a static permittivity of 22.", "The level (0/−1) isn't settled: at a charge of 0, not every starting structure settled in the search for a distortion that traps its hole. It isn't known whether the defect can turn positive.", "At a charge of −1, it has 8 Mg at 2.87 Å, where Sn had 8 Mg at 2.93 Å.", "These further numbers aren't settled. By r²SCAN's own states, at +3, +2, +1, 0 and −1, (0/−1) lies 0.28 eV inside the valence band. A carrier in a wide orbital is counted from its band edge there, and moves with it from r²SCAN to HSE06. The energy of so spread a hole depends on the cell. At its one k-point, the perfect crystal's highest filled level lies 0.54 eV below the valence-band top.", "These numbers aren't settled, and are only for information. With the Fermi level at the valence-band top, the formation energy came out at 0.36 eV or less at a charge of 0. A bound isn't a run's energy, but that of the next charge with a weakly bound carrier added.", "With the Fermi level at the valence-band top, the formation energy is 2.32 eV at a charge of +3, 1.64 eV at +2 and 1.05 eV at +1. By these runs those charges are never stable, and in a larger cell the defect may not keep them.", "The remaining notes are on the crystal's structure and ground state.", "In r²SCAN, a gap as narrow as this crystal's is often half the real one, or less."]}, "run_times": {"this_property": ["Our DFT code, r²SCAN single point (3 atoms, 5×5×5 k-mesh): 3 s on 4 vCPUs (Intel Xeon 6975P-C).", "Our DFT code, HSE06 single point with band energies (3 atoms, 6×6×6 k-mesh, bands at 2 k-points): 15 s on 16 vCPUs (Intel Xeon).", "Our DFT code, r²SCAN single point with band energies (3 atoms, 6×6×6 k-mesh, bands at 4 k-points): 3 s on 4 vCPUs (AMD EPYC).", "Our DFT code, r²SCAN DFPT Γ-point phonons, permittivity and Born charges with their ground state (3 atoms, 6×6×6 k-mesh, 9×9×9 k-mesh for the density and further k-points of its own for the field's response): 38 s on 4 vCPUs (AMD EPYC).", "pydefect, finite-size charge corrections, 18 runs: 1 to 3 s each on 4 vCPUs (AMD EPYC), summing to 38 s.", "Its runs, timed or not, include those on the perfect crystal, and any on an element, but not those behind its hull of competing phases."]}}